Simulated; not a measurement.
{"material": "amorphous SiO₂/largely crystalline HfO₂ with an oxide layer of 50% Nb and 50% Sn", "family": "dipole layers between amorphous silica and largely crystalline hafnia", "design": {"dopant": "Sn", "codopant": "Nb", "share": 50}, "added_cations_1e14_per_cm2": {"Nb": 3.63, "Sn": 3.63}, "method": "Learned potentials made this structure. NEP89 quenched the two films, and PET-MAD relaxed them, and then, with every mass set to 25 u, melted the middle of the stack at 5000 K, held it at 3200 K for 4.5 ps, cooled it to 1400 K in 9 ps and then to 100 K, and relaxed it. r²SCAN at 500 eV (PAW, Γ point, dipole correction) then relaxed it for up to 12 steps, towards 0.12 eV/Å. Atoms tagged 0 stayed where the potentials put them, and those tagged 2 moved as one body. The undoped stacks' and crystalline oxides' values were calculated beforehand in the DFT code, with the same PAW files. A threshold shift is the vacuum step of a blank, which is the same stack with a layer of HfO₂, less this stack's.", "check_against_measurements": "This method missed its check: for six elements, differences between mean shifts were 0.32 V off, where 0.25 was allowed and predicting no change gives 0.44. That supports a large change's direction, and not its size. The other quantities are unchecked. No measured shift was compared for Nb. No measured shift was compared for Sn.", "limits": "There is no silicon channel, gate metal or fixed charge, and the layer was put at the interface by hand. The potentials have no explicit long-range electrostatics. PET-MAD's energies favour large dipoles more than r²SCAN's do, so it probably exaggerates differences between layers. The slab's free faces can set its gap. The melt's height is fixed by an assumed volume for each oxide, which the added thickness mostly repeats.", "note": "This is one small glass. Its step scatters from glass to glass by 0.6 to 1.2 V, depending on the layer, so only the mean of many is a prediction. A state's shares are as the DFT code divides it among the atoms, and another division would give other shares.", "zero_of_the_shifts": "The blank only adds HfO₂ to HfO₂, which should shift nothing, yet its vacuum step lies 0.26 ± 0.05 V from that of the stack with no layer, for an unknown cause. So the zero of these shifts is unsure by about that much, and those from the blank were mostly more negative than the measured ones. This layer's mean shift is negative from the blank and positive from the stack with no layer, so the calculation doesn't show which way it moves a threshold.", "threshold_shift_of_all_cells_V": {"mean": -0.095, "standard_error": 0.073, "cells": 119, "mean_from_the_stack_with_no_layer": 0.182}, "r2SCAN": {"vacuum_step_hafnia_less_silica_eV": -2.448, "slab_gap_eV": 1.647, "highest_filled_state_shares": {"O": 0.95, "Si": 0.04, "Hf": 0.0, "Sn": 0.01, "Nb": 0.0}, "lowest_empty_state_shares": {"O": 0.33, "Si": 0.01, "Hf": 0.02, "Sn": 0.02, "Nb": 0.62}, "threshold_shift_V": 0.758, "largest_force_left_eV_per_angstrom": 0.282, "dopants": {"Nb": {"effective_coordination_number": 4.96, "oxygen_bond_angstrom": 1.933, "share_of_its_oxygens_on_Si": 0.26, "share_of_its_oxygens_on_Hf": 0.63}, "Sn": {"effective_coordination_number": 4.88, "oxygen_bond_angstrom": 2.009, "share_of_its_oxygens_on_Si": 0.42, "share_of_its_oxygens_on_Hf": 0.42}}, "Si_O_Si_bridges": 41, "oxygens_on_one_Si": 15, "O_O_bonds": 0}, "structure_from_the_learned_potentials": {"cell_angstrom": [10.5, 10.5, 29.0], "elements": "O O O O O O O O O Si O O Si Si O Si Si Si O O O O O O O Si O O O O O Si O O O O O O O O O O Si Si Si O Si O O O Si O O O Si Si O O Si Si Si O Si O Si Si O O Si O Si Si O Hf O O O O O O O Hf Hf O O O Hf Hf O Hf O O O Hf Hf O Hf O O O Hf O O O O O O Hf O O O O Hf O O Hf O Hf Hf O O O O Hf O Hf O O O O O Hf O Hf Hf O Hf Hf O Hf O Hf O O O Sn O O Nb Sn O O Nb O O Nb O O O O Sn O O O O O Nb O Sn O", "tags": "10010001001010111010110111011000110111100011001000000010111011111011000022212112122111212112221111111212121121222111112212211211122222122122212211111111111111111111111111", "positions_angstrom": [[1.909, 2.465, 9.763], [7.977, 2.748, 6.655], [0.426, 9.484, 7.238], [6.3, 9.94, 13.952], [2.584, 2.646, 5.528], [4.185, 0.449, 5.989], [9.515, 9.741, 5.051], [1.904, 5.211, 9.812], [2.039, 4.202, 7.554], [7.746, 1.691, 7.851], [0.504, 3.842, 11.491], [6.371, 1.012, 7.394], [2.421, 1.042, 9.268], [0.568, 9.525, 5.611], [1.502, 7.354, 18.261], [5.423, 5.527, 9.422], [1.889, 8.837, 10.42], [9.56, 9.828, 8.025], [8.342, 1.807, 12.084], [1.297, 8.131, 5.114], [8.966, 6.305, 9.674], [3.986, 0.622, 9.498], [8.597, 4.931, 5.414], [0.544, 1.229, 14.181], [7.549, 2.116, 9.436], [1.87, 3.795, 10.658], [0.085, 3.268, 6.026], [7.318, 1.965, 14.92], [6.084, 6.975, 9.773], [8.351, 9.051, 7.27], [9.152, 0.88, 7.855], [5.559, 10.349, 6.647], [1.966, 8.738, 12.083], [0.793, 7.823, 9.863], [2.138, 6.81, 7.289], [1.551, 10.392, 10.016], [9.475, 9.282, 9.51], [5.882, 2.653, 11.517], [1.426, 4.161, 14.461], [9.245, 4.48, 7.998], [2.243, 1.184, 7.68], [7.773, 6.522, 7.365], [9.592, 7.822, 10.351], [6.535, 8.082, 10.901], [9.147, 3.828, 6.489], [1.614, 5.299, 5.231], [4.739, 3.762, 11.894], [8.038, 7.598, 5.028], [1.598, 0.23, 5.278], [6.657, 4.666, 8.625], [1.607, 3.85, 6.036], [4.051, 5.562, 8.548], [10.165, 6.702, 6.394], [6.602, 9.758, 5.507], [7.454, 2.65, 10.98], [1.216, 6.734, 5.954], [9.412, 3.195, 15.244], [6.062, 7.734, 12.437], [4.59, 9.606, 9.375], [2.69, 1.112, 6.111], [1.742, 8.471, 13.641], [3.375, 8.57, 9.778], [10.376, 4.502, 14.78], [5.785, 9.446, 10.445], [6.498, 8.338, 13.864], [8.066, 5.465, 8.545], [5.086, 4.99, 10.907], [8.017, 4.181, 11.015], [8.619, 6.443, 5.992], [5.19, 9.317, 7.879], [2.451, 5.576, 8.302], [8.099, 9.102, 5.658], [5.505, 3.987, 22.155], [4.036, 7.488, 23.542], [2.74, 2.241, 23.917], [3.949, 4.897, 16.393], [5.182, 9.238, 23.967], [6.981, 5.722, 20.449], [1.307, 4.214, 18.377], [8.035, 3.989, 21.965], [4.903, 0.307, 18.652], [6.622, 5.738, 22.445], [1.371, 2.241, 22.442], [6.833, 2.301, 20.394], [9.291, 5.894, 19.412], [6.917, 9.552, 16.923], [1.373, 9.24, 22.44], [0.12, 5.882, 17.901], [10.434, 2.238, 23.969], [3.152, 0.235, 19.743], [4.393, 10.031, 16.025], [2.741, 9.242, 23.914], [2.739, 5.744, 23.916], [4.036, 0.488, 23.545], [8.039, 4.077, 19.842], [1.49, 2.291, 20.143], [2.762, 4.066, 19.838], [9.353, 2.452, 20.144], [10.203, 0.626, 18.75], [10.08, 7.067, 11.78], [5.72, 2.106, 18.692], [2.786, 7.49, 21.957], [1.669, 9.186, 20.251], [5.18, 5.737, 23.967], [2.22, 10.45, 18.08], [7.99, 5.74, 23.921], [4.185, 8.827, 19.829], [9.015, 1.597, 13.914], [0.255, 3.99, 22.155], [6.628, 7.194, 18.377], [0.256, 7.49, 22.154], [10.434, 9.239, 23.967], [9.286, 7.489, 23.547], [7.62, 1.352, 18.211], [10.346, 5.532, 16.029], [5.425, 5.662, 17.465], [0.199, 8.272, 14.139], [0.498, 9.25, 18.351], [4.034, 3.987, 23.545], [8.036, 0.489, 21.963], [9.374, 9.017, 19.659], [7.992, 2.241, 23.922], [8.037, 7.488, 21.963], [7.614, 3.334, 16.49], [4.006, 5.598, 19.222], [6.623, 2.24, 22.447], [6.923, 9.331, 20.128], [6.494, 4.062, 18.42], [3.088, 1.954, 15.312], [2.785, 0.49, 21.959], [5.508, 0.49, 22.155], [9.288, 0.488, 23.546], [0.257, 0.489, 22.151], [1.371, 5.741, 22.441], [2.855, 7.312, 19.793], [5.182, 2.238, 23.972], [6.624, 9.239, 22.445], [8.438, 0.506, 19.817], [5.51, 7.488, 22.154], [9.286, 3.989, 23.549], [7.991, 9.242, 23.92], [8.036, 7.454, 19.856], [2.783, 3.99, 21.961], [10.433, 5.74, 23.97], [4.749, 4.045, 13.511], [5.676, 8.983, 18.395], [3.941, 2.418, 19.623], [3.152, 3.508, 11.638], [3.814, 8.338, 15.599], [3.324, 3.872, 14.852], [6.819, 5.042, 16.141], [0.45, 9.803, 16.36], [0.172, 2.506, 18.664], [5.724, 2.231, 16.674], [8.842, 10.35, 14.918], [9.413, 8.656, 15.436], [2.65, 7.311, 14.375], [1.658, 5.751, 20.415], [9.186, 3.749, 17.982], [9.655, 7.835, 17.222], [9.591, 5.204, 11.609], [5.356, 7.668, 14.876], [0.792, 2.006, 16.912], [4.238, 7.62, 17.351], [2.405, 9.674, 14.588], [7.922, 7.87, 14.525], [1.583, 0.844, 15.612], [9.495, 5.01, 13.564], [6.206, 0.445, 15.685], [8.095, 8.229, 11.051]]}, "structure_after_r2SCAN": {"cell_angstrom": [10.5, 10.5, 29.0], "elements": "O O O O O O O O O Si O O Si Si O Si Si Si O O O O O O O Si O O O O O Si O O O O O O O O O O Si Si Si O Si O O O Si O O O Si Si O O Si Si Si O Si O Si Si O O Si O Si Si O Hf O O O O O O O Hf Hf O O O Hf Hf O Hf O O O Hf Hf O Hf O O O Hf O O O O O O Hf O O O O Hf O O Hf O Hf Hf O O O O Hf O Hf O O O O O Hf O Hf Hf O Hf Hf O Hf O Hf O O O Sn O O Nb Sn O O Nb O O Nb O O O O Sn O O O O O Nb O Sn O", "tags": "10010001001010111010110111011000110111100011001000000010111011111011000022212112122111212112221111111212121121222111112212211211122222122122212211111111111111111111111111", "positions_angstrom": [[1.975, 2.477, 9.779], [7.977, 2.748, 6.655], [0.426, 9.484, 7.238], [5.993, 9.646, 13.829], [2.584, 2.646, 5.528], [4.185, 0.449, 5.989], [9.515, 9.741, 5.051], [1.903, 5.228, 9.818], [2.039, 4.202, 7.554], [7.746, 1.691, 7.851], [0.467, 3.833, 11.43], [6.371, 1.012, 7.394], [2.44, 1.051, 9.255], [0.568, 9.525, 5.611], [1.319, 7.567, 17.791], [5.426, 5.522, 9.388], [1.844, 8.853, 10.324], [9.56, 9.828, 8.025], [8.394, 1.802, 11.861], [1.297, 8.131, 5.114], [8.972, 6.314, 9.655], [3.991, 0.607, 9.515], [8.597, 4.931, 5.414], [0.585, 1.084, 13.979], [7.508, 2.168, 9.38], [1.872, 3.81, 10.653], [0.085, 3.268, 6.026], [7.438, 1.763, 14.634], [6.084, 6.971, 9.707], [8.351, 9.051, 7.27], [9.152, 0.88, 7.855], [5.559, 10.349, 6.647], [1.881, 8.804, 11.998], [0.759, 7.84, 9.758], [2.138, 6.81, 7.289], [1.525, 10.414, 9.959], [9.432, 9.318, 9.53], [5.882, 2.65, 11.469], [1.397, 4.147, 14.245], [9.245, 4.48, 7.998], [2.243, 1.184, 7.68], [7.773, 6.522, 7.365], [9.569, 7.851, 10.319], [6.498, 8.021, 10.886], [9.147, 3.828, 6.489], [1.614, 5.299, 5.231], [4.751, 3.77, 11.847], [8.038, 7.598, 5.028], [1.598, 0.23, 5.278], [6.657, 4.666, 8.625], [1.607, 3.85, 6.036], [4.051, 5.562, 8.548], [10.165, 6.702, 6.394], [6.602, 9.758, 5.507], [7.437, 2.705, 10.894], [1.216, 6.734, 5.954], [9.421, 3.173, 14.927], [5.964, 7.496, 12.367], [4.579, 9.587, 9.372], [2.69, 1.112, 6.111], [1.672, 8.358, 13.505], [3.343, 8.564, 9.736], [10.36, 4.538, 14.578], [5.732, 9.394, 10.486], [6.336, 8.059, 13.822], [8.066, 5.465, 8.545], [5.088, 4.994, 10.873], [7.982, 4.232, 10.972], [8.619, 6.443, 5.992], [5.19, 9.317, 7.879], [2.451, 5.576, 8.302], [8.099, 9.102, 5.658], [5.28, 4.164, 21.606], [3.81, 7.664, 22.993], [2.515, 2.417, 23.368], [3.87, 4.818, 16.199], [4.957, 9.414, 23.418], [6.756, 5.92, 19.886], [1.172, 4.267, 17.917], [7.81, 4.165, 21.416], [4.789, 0.536, 18.269], [6.397, 5.914, 21.896], [1.146, 2.417, 21.893], [6.571, 2.427, 19.827], [9.126, 5.96, 19.149], [6.988, 9.801, 16.713], [1.147, 9.416, 21.891], [0.017, 6.002, 17.679], [10.208, 2.414, 23.42], [2.952, 0.437, 19.236], [4.433, 9.852, 15.983], [2.516, 9.418, 23.366], [2.514, 5.92, 23.367], [3.81, 0.664, 22.996], [7.833, 4.269, 19.334], [1.292, 2.38, 19.692], [2.612, 4.268, 19.335], [9.127, 2.596, 19.715], [9.944, 0.776, 18.322], [10.115, 7.098, 11.715], [5.459, 2.392, 18.107], [2.56, 7.666, 21.408], [1.463, 9.426, 19.755], [4.955, 5.913, 23.418], [2.03, 10.574, 17.529], [7.764, 5.917, 23.372], [3.95, 9.058, 19.324], [9.134, 1.494, 13.606], [0.03, 4.166, 21.606], [6.415, 7.378, 17.805], [0.031, 7.666, 21.605], [10.208, 9.416, 23.418], [9.061, 7.665, 22.998], [7.487, 1.762, 17.64], [10.343, 5.601, 15.797], [5.526, 5.807, 16.704], [0.198, 8.019, 14.1], [0.201, 9.354, 18.067], [3.809, 4.163, 22.996], [7.81, 0.665, 21.414], [9.14, 9.252, 19.387], [7.766, 2.417, 23.373], [7.812, 7.664, 21.414], [7.616, 3.287, 16.053], [3.852, 5.748, 18.98], [6.398, 2.416, 21.898], [6.694, 9.474, 19.63], [6.348, 4.27, 17.858], [3.038, 1.866, 15.114], [2.56, 0.666, 21.41], [5.282, 0.666, 21.606], [9.063, 0.664, 22.997], [0.031, 0.665, 21.602], [1.145, 5.917, 21.892], [2.756, 7.434, 19.237], [4.957, 2.414, 23.423], [6.398, 9.415, 21.896], [8.15, 0.71, 19.298], [5.284, 7.664, 21.605], [9.06, 4.165, 23.0], [7.766, 9.418, 23.371], [7.901, 7.606, 19.24], [2.558, 4.166, 21.412], [10.207, 5.916, 23.421], [4.801, 4.01, 13.466], [5.486, 9.181, 17.948], [3.68, 2.588, 19.02], [3.134, 3.56, 11.682], [3.646, 8.228, 15.45], [3.268, 3.78, 14.655], [6.852, 5.016, 15.53], [0.024, 9.863, 16.094], [-0.026, 2.649, 18.279], [5.555, 2.288, 16.077], [8.808, 10.086, 14.18], [9.291, 8.605, 15.157], [2.685, 7.205, 14.089], [1.359, 5.943, 19.814], [9.078, 3.947, 17.576], [9.323, 7.826, 17.19], [9.597, 5.241, 11.492], [5.29, 7.346, 14.952], [0.642, 2.096, 16.553], [3.843, 7.56, 17.162], [2.285, 9.507, 14.592], [7.77, 7.678, 14.47], [1.534, 0.81, 15.526], [9.451, 5.126, 13.424], [6.111, 0.44, 15.337], [8.052, 8.192, 11.066]]}, "run_times": ["melt and quench of 2 cells with the learned potential PET-MAD, 64 runs (170 atoms): 2,131 to 8,545 s each on 4 vCPUs (AMD EPYC, Intel Xeon).", "r²SCAN relaxation, 128 runs (170 atoms): 104 to 881 s each on 16 vCPUs (AMD EPYC, Intel Xeon).", "HSE06 single point, 3 runs (170 atoms): 659 to 1,040 s each on 16 vCPUs (AMD EPYC, Intel Xeon)."]}